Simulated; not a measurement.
{"film": "amorphous In–Ga–Zn oxide (In:Ga:Zn = 2:1:3)", "defect": "one H in an oxygen vacancy", "method": "Plane-wave PAW DFT in VASP 6.6.1, with the potentials In_d, Ga_d_GW, Zn, O and H, at 450 eV, in a periodic amorphous cell of about 72 metal atoms, made self-consistent at the one k-point (¼, ¼, ¼). Each run begins with a rough one in PBEsol, which in a charged cell gives a BRMIX warning, as it starts from neutral atoms. Every run is a single point at a structure that r²SCAN relaxed in our DFT code, in a cell that a learned potential had quenched. A defect's structure is a minimum from a search about one site. It needn't be the lowest there, nor its charge the stable one. The cell has one defect for about 100 O, and a uniform background cancels any charge. Its O are matched to the perfect film's by the least movement, which also names any vacant site, and a distance from the defect is from the nearest of that site and its H. r²SCAN and LAK are meta-GGAs, and HSE06 is a screened hybrid. A quadrupole coupling, as NMR sees it, is C_Q = eQV_zz/h, where V_zz is the largest principal value in size of the electric field gradient at the nucleus, with the atoms at rest and no spin. η is that tensor's asymmetry, from 0 to 1, and near 1 the sign of C_Q means little. Q is 2.85783 for ²H, −25.58 for ¹⁷O, 772 for ¹¹⁵In, 107 for ⁷¹Ga and 122 for ⁶⁷Zn, in mb (Pyykkö, Mol. Phys. 116, 1328, 2018), the last good to 8%. The cores are frozen, so their polarisation is left out. The atoms described are any H, any hydroxyl's O, the nearest metal to any H on metal and, where electrons are trapped, the nearby metal or pair of metals whose spheres gain most s electrons in r²SCAN. Beside an H, those must also match the metals that hold the electrons in our DFT code. If that leaves no O or no metal, the most changed one is added, which is that within 4 Å whose 1s level the defect moves most, up or down. In, Ga and Zn count as bonded to O within 2.65, 2.35 and 2.5 Å, and to H within 2.45, 2.2 and 2.25, and H to O within 1.3.", "film's_making": "The film is modelled by 7 cubic, periodic and stoichiometric cells of 162 atoms, with no surface and no hydrogen of their own. A learned potential cooled each from a melt, at 10 K/ps from 1,900 to 700 K, at no pressure. 3 more of this film's cells were dropped for beginning to crystallise. r²SCAN relaxed the cells to zero pressure, though a cube keeps a shear stress of about 1 GPa, and aged them: it put a vacancy (neutral, and +2) or a proton at each O, or a hydride beside each metal atom, relaxed, undid that and relaxed again, and kept any form that was over 0.04 eV lower with no O–O or metal–metal bond. A wider search can still find lower ones. A sputtered or ALD film isn't made so, and its structure may differ.", "known_errors": "Against PySCF's r²SCAN with all electrons in 11 small molecules, the gradients at In, Ga and Zn were on average 10 to 12% too small with the usual potentials, and 2 to 4% with semicore ones, which free the next s and p shells. With either they were about 4% too small at O, and 3% too large at H. In four cells of amorphous InGaZnO₄, semicore potentials raised In's by 10%, Ga's by 9% and Zn's by 4%. No value here is corrected for that. In five defects' cells with the usual potentials, a cutoff of 600 eV or four k-points moved an element's in r²SCAN by under 1% on average. No larger cell was tried, and no second code has repeated a film.", "lab_check": "Against seven measured couplings of Zn, Ga and O in crystalline oxides and hydroxides, r²SCAN's median miss was 20%, which misses our bar of 15%, LAK's 20% and HSE06's 18%. r²SCAN's were 20 to 26% too small at three Ga, 43% at the one Zn, and up to 17% too large at three O. With semicore potentials, which we tried afterwards, its median miss was 18%. We found none at In or H, or in a film.", "series": "Quadrupole couplings: single H atoms in oxygen vacancies in amorphous In–Ga–Zn oxide (In:Ga:Zn = 2:1:3)", "cell": {"name": "cell 6, site 136", "atoms_with_no_defect": "In24 Ga12 Zn36 O90", "side_Å": 12.56, "film's_density_g/cm³": 6.06}, "charge": "−1", "hydrogen_is": "H on metal", "metals_about_the_vacant_site_in_the_perfect_film": "InZn3", "atoms_within_4_Å_of_the_defect_or_described_below,_by_their_numbers_in_this_cell,_xyz_in_Å": "the vacant site: -0.16 -0.40 -0.01; H 161: 0.00 0.00 0.00; Zn 64: -1.26 1.22 -0.02; In 14: 1.41 -0.27 1.56; Zn 67: 0.34 -0.17 -2.11; Zn 48: -1.11 -2.59 -0.49; O 132: -1.00 -1.63 -2.25; O 154: 0.13 1.21 2.46; O 82: 1.28 1.58 -2.09; O 107: 1.88 -2.24 1.12; O 83: 2.16 -1.06 -1.83; O 109: -1.78 1.54 -1.94; Zn 37: 1.86 -2.73 -0.74; O 155: -2.90 0.95 0.94; O 144: -0.72 3.10 0.27; O 127: 3.02 0.81 0.74; Zn 45: -3.08 -0.95 1.29; O 143: -0.13 -1.41 3.09; In 22: 3.14 0.93 -1.36; Ga 30: -1.65 -2.43 2.51; O 148: 0.31 -3.79 -1.14; Zn 59: -0.56 3.11 -1.79; O 96: -1.17 -3.68 1.21; O 90: -3.11 -2.65 -0.33; Ga 28: 0.08 3.09 2.31; Ga 33: -0.59 0.22 3.90", "about_this_form": ["A wider search in r²SCAN has since found a lower form at this site and charge.", "In r²SCAN this form's highest filled level lies over the conduction edge or within 0.3 eV of it, so in a larger cell the band may take its electrons.", "Its H is bonded as at charge +1, and metals nearby trap the two further electrons. Except in Ga-rich films with no In, such forms nearly always lie over their site's form at +1 in HSE06, even with the Fermi level at the conduction edge."], "nuclei": [{"nucleus": "²H of atom 161", "is": "an H on metal", "neighbours_(and_how_many_O_each_metal_has)": "Zn at 1.75 Å (3 O), In at 2.12 Å (5 O), Zn at 2.15 Å (4 O); nearest O at 2.75 and 2.92 Å", "C_Q_MHz": {"r²SCAN": 0.033, "LAK": 0.034, "HSE06": 0.035}, "η": {"r²SCAN": 0.71, "LAK": 0.73, "HSE06": 0.71}}, {"nucleus": "¹⁷O of atom 132", "is": "the most changed O within 4 Å", "neighbours_(and_how_many_O_each_metal_has)": "Zn at 1.99 Å (4 O), Zn at 2.00 Å (4 O), In at 2.33 Å (6 O), In at 2.42 Å (6 O), In at 2.58 Å (6 O)", "from_the_defect_Å": 2.69, "in_the_perfect_film": "Zn at 2.09 Å (5 O), Zn at 2.17 Å (5 O), In at 2.21 Å (6 O), In at 2.25 Å (6 O), In at 2.38 Å (6 O)", "moved_from_there_Å": 0.18, "in_the_perfect_film_in_r²SCAN": {"C_Q_MHz": -2.4, "η": 0.72}, "C_Q_MHz": {"r²SCAN": 1.93, "LAK": 1.84, "HSE06": 1.97}, "η": {"r²SCAN": 0.91, "LAK": 0.9, "HSE06": 0.97}}, {"nucleus": "⁶⁷Zn of atom 64", "is": "the nearest metal to an H on metal", "neighbours": "O at 1.92, 1.98 and 2.01 Å; H at 1.75 Å; nearest metal Zn at 2.68 Å", "from_the_defect_Å": 1.75, "in_the_perfect_film": "O at 1.92, 1.98, 1.98 and 2.05 Å; nearest metal Zn at 2.67 Å", "moved_from_there_Å": 0.04, "in_the_perfect_film_in_r²SCAN": {"C_Q_MHz": 15.0, "η": 0.21}, "C_Q_MHz": {"r²SCAN": -9.8, "LAK": -9.9, "HSE06": -10.1}, "η": {"r²SCAN": 0.77, "LAK": 0.76, "HSE06": 0.76}}, {"nucleus": "⁶⁷Zn of atom 45", "is": "a metal with a share of the trapped electrons", "neighbours": "O at 1.94, 1.97 and 2.35 Å; nearest metal Ga at 2.39 Å", "from_the_defect_Å": 3.24, "in_the_perfect_film": "O at 1.92, 1.98, 2.04 and 2.32 Å; nearest metal Zn at 2.83 Å", "moved_from_there_Å": 1.05, "s_electrons_gained_in_r²SCAN": 0.12, "in_the_perfect_film_in_r²SCAN": {"C_Q_MHz": 33.4, "η": 0.65}, "C_Q_MHz": {"r²SCAN": 28.0, "LAK": 28.6, "HSE06": 29.1}, "η": {"r²SCAN": 0.59, "LAK": 0.63, "HSE06": 0.64}}, {"nucleus": "⁷¹Ga of atom 30", "is": "a metal with a share of the trapped electrons", "neighbours": "O at 1.87, 1.88 and 1.92 Å; nearest metal Zn at 2.39 Å", "from_the_defect_Å": 3.56, "in_the_perfect_film": "O at 1.80, 1.84, 1.84 and 1.89 Å; nearest metal In at 2.91 Å", "moved_from_there_Å": 1.1, "s_electrons_gained_in_r²SCAN": 0.11, "in_the_perfect_film_in_r²SCAN": {"C_Q_MHz": 17.1, "η": 0.76}, "C_Q_MHz": {"r²SCAN": -16.3, "LAK": -17.5, "HSE06": -17.7}, "η": {"r²SCAN": 0.29, "LAK": 0.29, "HSE06": 0.28}}], "other_atoms_within_4_Å": {"columns": "the atom (and its neighbours), its distance from the defect in Å, C_Q in MHz in the perfect film in r²SCAN, the same here in r²SCAN, LAK and HSE06, and η here in r²SCAN", "rows": ["In 14 (5 O and 1 H, was 6 O) 2.12 162 -175 -174 -188 0.65", "Zn 67 (4 O and 1 H, was 5 O) 2.15 16.5 -25.0 -25.6 -25.9 0.75", "Zn 48 (4 O, was 5 O) 2.43 11.4 44.5 45.3 44.6 0.07", "O 154 (InGa2) 2.74 4.81 4.84 4.56 5.04 0.20", "O 82 (In2Zn2) 2.92 -2.55 2.42 2.26 2.56 0.94", "O 107 (InZn2) 2.98 3.15 -3.54 -3.30 -3.74 0.96", "O 83 (InGaZn2) 3.02 2.07 -1.98 -1.95 -2.06 0.94", "O 109 (InZn3) 3.05 2.87 2.43 2.27 2.60 0.52", "Zn 37 (4 O) 3.17 16.0 16.8 17.0 17.1 0.20", "O 155 (Zn4) 3.19 2.56 -1.82 -1.71 -1.82 0.55", "O 144 (InGaZn2) 3.19 4.37 4.48 4.24 4.64 0.50", "O 127 (In2Zn2) 3.21 3.73 4.03 3.79 4.22 0.60", "O 143 (In2Ga2) 3.26 -3.51 3.07 2.86 3.18 0.42", "In 22 (5 O) 3.55 121 141 139 149 0.84", "O 148 (InZn3) 3.61 1.07 -1.29 -1.23 -1.34 0.26", "Zn 59 (5 O) 3.63 -31.3 -33.1 -33.6 -34.4 0.54", "O 96 (InGaZn2) 3.64 -2.44 -2.36 -2.15 -2.38 0.27", "O 90 (In2Zn2) 3.72 -2.94 2.09 1.86 2.21 0.47", "Ga 28 (5 O) 3.86 -22.5 -22.4 -22.5 -23.2 0.26", "Ga 33 (4 O) 3.95 14.5 15.7 15.9 16.3 0.28"]}, "run_times": ["r²SCAN ground state, with core levels and field gradients, in VASP, 2 runs (162 atoms): 612 to 668 s each on 16 vCPUs (AMD EPYC, Intel Xeon).", "LAK ground state, with core levels and field gradients, in VASP (162 atoms): 745 s on 16 vCPUs (AMD EPYC).", "HSE06 ground state, with core levels and field gradients, in VASP (162 atoms): 2,816 s on 16 vCPUs (Intel Xeon)."]}